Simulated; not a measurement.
{"formula": "Gd3CI3", "space_group": "P2_1/m", "property": "surface energy and band edges", "of": {"face": "(1 0 0)", "termination": "2 I, with Gd at 0.75 Å beneath it as cut"}, "method": {"name": "r²SCAN+rVV10 on a slab, with HSE06 for the band edges that are marked so", "program": "dft", "known_error": "Magnets with a gap are untested, and on ten faces of other crystals ionisation energies were on average 0.8 eV too low in r²SCAN and 0.4 eV off in HSE06, and up to 1.7 and 1.1 too low."}, "notes": ["The slab was started in the crystal's magnetic order, and no other was tried at the face.", "The moments are sizes, for each element's outermost atoms, however deep those lie. Each is within a sphere whose radius is about 0.4 of its atom's shortest bond, so a change in that bond at the face changes the value by that alone.", "The cut breaks 8.6 Gd–I (3.39 Å) bonds per nm², for the two new faces together.", "The slab's atoms weren't shaken in DFT, so any distortion that orders the orbitals at the face may have been missed. In our tests with a U on six faces whose ions have a choice of orbitals, shaking lowered two surface energies, by 12 and 23%.", "The slab is bare and stoichiometric. A learned potential (PET-OMat, with Tb for Gd) chose its cut and starting positions, from which r²SCAN+rVV10 relaxed it, with its middle held. A reconstruction may have been missed.", "The values leave out spin–orbit coupling.", "The remaining notes are on the crystal's structure and ground state.", "r²SCAN+rVV10 can choose the wrong magnetic order, or give one to a crystal that really has none."], "caution": "The crystal's structure or ground state is in some doubt; see the notes after the results.", "structure": {"cell": {"a": 8.653, "b": 3.926, "c": 11.819, "beta": 92.12}, "sites": [["Gd", "2e", 0.0837, 0.25, 0.4009], ["Gd", "2e", 0.1138, 0.25, 0.8206], ["Gd", "2e", 0.7034, 0.25, 0.3826], ["C", "2e", 0.1173, 0.25, 0.6173], ["I", "2e", 0.1481, 0.25, 0.1225], ["I", "2e", 0.6157, 0.25, 0.6345], ["I", "2e", 0.6173, 0.25, 0.1238]], "relaxed_in": "r²SCAN+rVV10", "starting_structure": "a calculated one from the Materials Project", "slab": {"atoms": 42, "thickness_A": 25.9, "surface_cell": {"a": 3.93, "b": 11.82, "gamma": 90.0}}}, "values": {"surface_energy_J_per_m2": 0.31, "ionisation_energy_eV": 3.28, "electron_affinity_eV": 3.09, "ionisation_energy_hse06_eV": 3.2, "electron_affinity_hse06_eV": 2.96, "gap_at_face_eV": 0.2, "tensile_surface_stress_averaged_over_directions_N_per_m": 0.3, "outer_atoms_move_out_from_slab_middle_A": {"I": {"least": 0.0, "greatest": 0.19}}, "moment_within_spheres_of_topmost_atoms_μB": {"Gd": 7.02}, "their_moment_within_spheres_in_the_crystal_μB": {"Gd": 7.03}}, "ground_state": {"method": "r²SCAN+rVV10", "program": "dft", "energy_above_hull_meV_per_atom": 0, "magnetic_order": "antiferromagnetic"}, "notes_on_the_results": {"notes": ["The remaining notes are on the crystal's structure and ground state.", "Learned potentials relaxed some other structures of this formula and put them higher, and DFT didn't calculate them, so one may still be lower.", "In r²SCAN+rVV10, a gap as narrow as this crystal's is often half the real one, or less."]}, "run_times": {"this_property": ["The learned potential PET-OMat, first guess at the structure, which DFT may not use (14 atoms): 9 s on 4 vCPUs (Intel Xeon).", "The learned potential PET-OMat, screening and relaxations of candidate slabs, 3 runs (at most 96 atoms): from 59 s (1 face) to 4.3 min (13 faces) on 16 vCPUs (AMD EPYC), summing to 6.8 min.", "r²SCAN+rVV10 relaxation in a fixed cell, 6 runs (spin-polarised, cell with vacuum): from 38 s (28 atoms, 18 k-points, 5 steps) to 6.8 min (42 atoms, 12 k-points, 6 steps) on 16 vCPUs, summing to 22 min.", "r²SCAN+rVV10 single point, 11 runs (spin-polarised): from 16 s (14 atoms, 80 k-points) to 4.9 min (42 atoms, 24 k-points, cell with vacuum) on 16 vCPUs, summing to 17 min.", "r²SCAN+rVV10 single point (14 atoms, 10 k-points, spin-polarised, cell with vacuum): 56 s on 4 vCPUs (Intel Xeon).", "r²SCAN+rVV10 single point with band energies, 4 runs (spin-polarised): from 18 s (14 atoms, 48 k-points, bands at 1 k-point) to 8.3 min (42 atoms, 24 k-points, bands at 21 k-points, cell with vacuum) on 16 vCPUs (Intel Xeon), summing to 17 min.", "r²SCAN+rVV10 single point with band energies (14 atoms, 24 k-points, bands at 1 k-point, spin-polarised): 59 s on 4 vCPUs (Intel Xeon).", "HSE06 single point with band energies, 7 runs (14 atoms, 24 k-points, spin-polarised): from 82 s (bands at 8 k-points) to 4.6 min (bands at 21 k-points) on 16 vCPUs, summing to 26 min.", "PBEsol+U single point, 2 runs (14 atoms, 6 k-points, spin-polarised): 15 to 16 s each on 4 vCPUs (AMD EPYC).", "PBEsol+U search for the lowest filling of the orbitals (14 atoms, 6 k-points, spin-polarised, light settings): 75 s on 4 vCPUs (AMD EPYC).", "HSE06 single point, 3 runs (10 k-points, spin-polarised, cell with vacuum): from 3.5 min (14 atoms) to 17 min (28 atoms) on 16 vCPUs (Intel Xeon), summing to 35 min.", "Together these used 33 vCPU-hours.", "These runs were for 3 cuts of its faces together."]}}